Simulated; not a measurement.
{"reaction": "InF3 + H2S → InF2(SH) + HF", "what": "Exchange of F in indium trifluoride with H2S, in the gas", "ligands": {"SH": "sulfanyl"}, "about": "Each species is calculated as one uncharged molecule in vacuum, in its lowest form found, whatever its form in a real solid, liquid or vapour. Molecules are chosen to fill series, and some have never been made.", "series": ["Exchange of F in MF3 with H2S, in the gas", "Exchange of X in InX3 with H2S, in the gas", "Exchange of F in InF3 with a co-reactant, in the gas"], "method": {"program": "The DFT code, in Gaussian basis sets, with all electrons and scalar relativity (X2C).", "structures": "Shapes, conformers and spins were searched with the learned potential OrbMol-v2. The lowest few of each spin were then relaxed in PBE0-D3(BJ), which also gave the harmonic vibrations. That used x2c-TZVPPall on C and H, and the energies' basis on other atoms.", "energies": "Single points on those structures, each with a search for lower electronic states, in x2c-TZVPPall (quadruple zeta from K on) with added diffuse functions, and with no counterpoise correction. Open shells are unrestricted, and so is a singlet where that lowers it. Each species has the spin that is lowest in ωB97M-V, which is the main method. ωB97M(2) is a double hybrid.", "CCSD(T)": "On restricted Hartree–Fock orbitals, in x2c-TZVPPall, plus MP2's change on going to x2c-QZVPPall with added diffuse functions. Hf to Hg instead have cc-pwCVTZ-PP and cc-pwCVQZ-PP, with core potentials. The valence is correlated, with any shells just under it, and the rest is frozen. It isn't extrapolated to a complete basis.", "thermal_terms": "An ideal gas at 1 bar, of rigid rotors with PBE0-D3(BJ)'s unscaled harmonic vibrations. The entropy of modes under about 100 cm⁻¹ is damped by Grimme's formula. Only one conformer counts, so entropies and free energies of floppy molecules are rough. All the methods share these terms, and the spin–orbit shift.", "charges_and_bond_orders": "Intrinsic charges and spin populations come from the DFT code's own form of intrinsic atomic orbitals, and bond orders are Wiberg–Mayer indices in similar orbitals.", "spin_orbit_coupling": "Its shift is that of self-consistent two-component PBE0, in a triple-zeta basis with spin–orbit core potentials on heavy atoms. A light degenerate radical has its first-order lowering instead, and a free F, Cl or Br atom has its hydride's shift plus that lowering (an atom's from the DFT code's built-in PBE atom)."}, "check_against_measurements": "This reaction counts as unchecked, as the check had too few cases like it. On 30 measured exchange enthalpies (nearly all the mean, per ligand, of replacing all of a centre's halides, methyls or hydrides with HF or water), ωB97M-V is off by a mean of 5 kJ/mol (11%), and passes the marks that were set beforehand.", "check_of_the_search": "Of 139 random reactions that were searched again, with 2.5 times the effort and other random starts, 0 of 263 species and 2 of 32 saddles came out over 4 kJ/mol lower. The largest fall in a barrier was 41 kJ/mol (13%). The reaction enthalpies moved by a mean of 0.1 kJ/mol (0.04%). That leaves out 1 whose repeat hadn't ended.", "products_less_reactants": {"enthalpy_at_298_K_kJ_per_mol": {"ωB97M-V": -47.6, "PBE0-D3(BJ)": -55.7, "r²SCAN-D4": -45.4, "ωB97M(2)": -47.7, "CCSD(T)": -53.2}, "agreement": "The 5 values agree on its sign. They span 10 kJ/mol, or 22% of ωB97M-V's.", "its_parts_kJ_per_mol": {"ωB97M-V electronic energy": -53.3, "spin–orbit shift": -0.2, "PBE0-D3(BJ) zero-point energy": 4.7, "heating to 298 K": 1.1}, "PBE0-D3(BJ)_entropy_at_298_K_J_per_mol_K": 2, "ωB97M-V_Gibbs_energy_at_1_bar_kJ_per_mol": {"298 K": -48, "500 K": -49, "700 K": -50}, "D3(BJ)_dispersion's_part_of_PBE0's_value_kJ_per_mol": -2.6}, "barrier": {"path": "One step, in the reactant's spin, in which one molecule of the co-reactant binds to the centre, and passes a hydrogen to the leaving ligand's donor atom. No other mechanism was searched, and one may be faster. Any complex of the two reactants isn't calculated here. Where a Lewis acid meets a base such as NH3 or H2O, the barrier from their complex can be higher by 100 kJ/mol or more.", "search": "It's the lowest found in 16 tries with the learned potential OrbMol-v2, refined in PBE0-D3(BJ). It was followed downhill to both sides in PBE0-D3(BJ) too.", "check_against_measurements": "This kind of step is unchecked, as the check had no such case. A check on 9 measured activation energies (of β-hydride elimination from alkyls of B, Al and Ga, and of the decay of SiH4, Si2H6 and GeH4) missed its marks, as only 5 gave a saddle in PBE0. With ωB97M-V added for such saddles, 9 of the same cases give one, and ωB97M-V is off by a mean of 10 kJ/mol (6.3%), and most on Si2H6, whose saddle lies under its products. Its changes between like molecules are 83% off, and too few are clear for a verdict.", "notes": ["The saddle lies below the separate reactants, which first bind to each other.", "In enthalpy the saddle lies below the separate products, so parting those takes more than this barrier."], "from_the_separate_reactants_to_the_saddle_without_tunnelling": {"enthalpy_at_298_K_kJ_per_mol": {"ωB97M-V": -53.8, "PBE0-D3(BJ)": -65.6, "r²SCAN-D4": -71.5, "ωB97M(2)": -52.9, "CCSD(T)": -51.6}, "agreement": "The 5 values agree on its sign. They span 20 kJ/mol, or 37% of ωB97M-V's.", "its_parts_kJ_per_mol": {"ωB97M-V electronic energy": -51.4, "spin–orbit shift": 0.0, "PBE0-D3(BJ) zero-point energy": 2.0, "heating to 298 K": -4.4}, "PBE0-D3(BJ)_entropy_at_298_K_J_per_mol_K": -142, "ωB97M-V_Gibbs_energy_at_1_bar_kJ_per_mol": {"298 K": -12, "500 K": 18, "700 K": 47}, "D3(BJ)_dispersion's_part_of_PBE0's_value_kJ_per_mol": -6.8}, "saddle_in_PBE0-D3(BJ)": {"imaginary_wavenumber_cm⁻¹": 623, "breaking": [{"bond": "S–H", "length_Å": 1.522, "order": 0.65}, {"bond": "In–F", "length_Å": 2.085, "order": 0.38}], "forming": [{"bond": "F–H", "length_Å": 1.329, "order": 0.25}, {"bond": "In–S", "length_Å": 2.546, "order": 0.6}], "moving_hydrogen's_intrinsic_charge_e": 0.27, "centre's_intrinsic_charge_e": 1.52, "atoms_Å": "In 0.000 0.000 0.000; F -0.027 -1.240 -1.474; F -0.472 1.861 -0.210; F -0.843 -0.812 1.726; S 1.831 -0.316 1.741; H 0.418 -0.716 2.137; H 1.677 0.944 2.186"}}, "rates": {"method": "Transition-state theory for this one path, with no tunnelling or recrossing, for a free precursor molecule in 100 Pa of the co-reactant. It's capped where the step or its reverse would outrun the collisions of hard spheres 5 Å across. Where the two bind by over about 90 kJ/mol, most of the precursor can be held as their complex, and reacts more slowly than this. It's the forward rate alone, in the high-pressure limit, so a small molecule at a reactor's pressure can be far slower, and a surface far faster. The rates aren't checked against measurements, and an error of 10 kJ/mol changes one 8-fold at 300 °C. The methods share their entropies, whose error can be tenfold too, and isn't in the spread.", "200 °C": "In every method it's at the cap that the reactants' meeting sets, 10^6.9 per s, so the energies don't limit it.", "300 °C": "In every method it's at the cap that the reactants' meeting sets, 10^6.8 per s, so the energies don't limit it.", "400 °C": {"log10_of_the_rate_per_s": {"ωB97M-V": 6.8, "PBE0-D3(BJ)": 6.8, "r²SCAN-D4": 6.8, "ωB97M(2)": 6.7, "CCSD(T)": 6.6}, "spread_across_methods_in_powers_of_ten": 0.1, "at the cap that the reactants' meeting sets": ["ωB97M-V", "PBE0-D3(BJ)", "r²SCAN-D4"]}}, "species": [{"species": "InF3", "name": "indium trifluoride", "formula": "F3In", "spin": "singlet", "starts_relaxed": {"by the learned potential": 16, "by DFT, until clearly higher": 3}, "in_PBE0-D3(BJ)": {"bonds_to_the_centre": [{"ligand": "F", "count": 3, "distances_Å": {"In–F": 1.919}, "bond_order": 0.68, "relaxed_force_constant_N_per_m": 374, "ligand's_intrinsic_charge_e": -0.58}], "angles_degrees": {"F–In–F": [120]}, "centre's_charge_e": {"intrinsic": 1.74, "Bader": 2.08}, "dipole_moment_D": 0.02, "highest_filled_level_eV": -11.18, "orbital_gap_eV": 7.74, "zero_point_energy_kJ_per_mol": 13.5, "entropy_at_298_K_J_per_mol_K": 309, "strongest_harmonic_infrared_bands_[cm⁻¹,km/mol]": [[123, 62], [143, 54], [636, 203]], "atoms_Å": "In 0.000 0.000 0.000; F 0.510 -1.172 -1.431; F -0.026 1.899 -0.272; F -0.483 -0.725 1.710"}}, {"species": "H2S", "name": "hydrogen sulfide", "formula": "H2S", "smiles": "S", "spin": "singlet"}, {"species": "InF2(SH)", "name": "difluoro(sulfanyl)indium", "formula": "HF2InS", "spin": "singlet", "starts_relaxed": {"by the learned potential": 24, "by DFT, until clearly higher": 3}, "in_PBE0-D3(BJ)": {"bonds_to_the_centre": [{"ligand": "F", "count": 2, "distances_Å": {"In–F": 1.934}, "bond_order": 0.63, "relaxed_force_constant_N_per_m": 345, "ligand's_intrinsic_charge_e": -0.6}, {"ligand": "SH", "count": 1, "distances_Å": {"In–S": 2.343}, "bond_order": 1.08, "relaxed_force_constant_N_per_m": 210, "ligand's_intrinsic_charge_e": -0.19}], "angles_degrees": {"F–In–F": [112], "F–In–S": [123, 125]}, "centre's_charge_e": {"intrinsic": 1.38, "Bader": 1.77}, "dipole_moment_D": 2.79, "highest_filled_level_eV": -8.56, "orbital_gap_eV": 5.86, "zero_point_energy_kJ_per_mol": 33.3, "entropy_at_298_K_J_per_mol_K": 343, "strongest_harmonic_infrared_bands_[cm⁻¹,km/mol]": [[126, 29], [137, 31], [229, 11], [369, 11], [608, 178]], "atoms_Å": "In 0.000 0.000 0.000; F -1.447 -0.002 -1.284; F -0.440 1.013 1.582; S 2.035 -1.106 -0.353; H 1.633 -1.543 -1.560"}}, {"species": "HF", "name": "hydrogen fluoride", "formula": "HF", "smiles": "F", "spin": "singlet"}], "run_times": ["search over shapes, conformers and spins, with the learned potential OrbMol-v2, 4 runs (2 to 5 atoms): 10 to 25 s each on 4 vCPUs (AMD EPYC).", "PBE0-D3(BJ) relaxations and vibrations, in the DFT code, 4 runs (2 to 5 atoms): 4 to 127 s each on 4 vCPUs (AMD EPYC).", "single points in four functionals, with PBE0's charges and bond orders, in the DFT code, 5 runs (2 to 7 atoms): 9 to 42 s each on 4 vCPUs (AMD EPYC).", "PBE0 single points without and with spin–orbit coupling, in the DFT code, 5 runs (2 to 7 atoms): 3 to 9 s each on 4 vCPUs (AMD EPYC).", "CCSD(T) in a triple-zeta basis, and MP2 in a quadruple-zeta one, in the DFT code, 3 runs (4 to 7 atoms): 13 to 48 s each on 8 vCPUs (AMD EPYC).", "CCSD(T) in a triple-zeta basis, and MP2 in a quadruple-zeta one, in the DFT code, 2 runs (2 to 3 atoms): 3 to 7 s each on 4 vCPUs (AMD EPYC).", "search for the saddle point, with the learned potential OrbMol-v2 (7 atoms): 90 s on 4 vCPUs (AMD EPYC).", "PBE0-D3(BJ) saddle search and vibrations, in the DFT code (7 atoms): 259 s on 4 vCPUs (AMD EPYC)."]}